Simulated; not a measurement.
{"material": "rutile TiO₂ with 1 Al for Ti and 1 F for O in 8 formula units, in the lowest arrangement found, as a (110) film clamped to the lattice of MoO₂", "wanted": "its permittivity, soft modes and gap, as a capacitor's dielectric", "series": ["rutile TiO₂ with 1 Al for Ti in 8 formula units, made neutral, in the lowest arrangement found, as a (110) film clamped to the lattice of MoO₂: what makes it neutral changes", "rutile TiO₂ with 1 Al for Ti and 1 F for O in 8 formula units, in the lowest arrangement found, as a (110) film clamped to the lattice of an electrode: the electrode changes", "rutile TiO₂ with 1 Al for Ti and 1 F for O in 8 formula units, in the lowest arrangement found, as a (hkl) film clamped to the lattice of MoO₂: the film's plane changes"], "method": "Plane-wave PAW DFT in VASP 6.6.1 (a patched build, r10), at 0 K and without spin, in a neutral periodic cell, Ti₇AlO₁₅F. It has a cutoff of 600 eV, mostly the GW potentials, a correction for Pulay stress, and 16 k-points, moved a quarter of a step off Γ. The learned potential PET-MAD relaxed all 5 distinct arrangements of the added and missing atoms, and the film keeps the stress-free cell's. It then searched for distortions from 33 shaken starts, and PBEsol relaxed its lowest 3 minima and went on from the lowest. The arrangements had two searches, of which the second and longer favoured symmetric ones, and replaced the first only if PBEsol put it 3 meV per formula unit lower. Each functional relaxed the atoms and the lattice itself, and went on downhill wherever a vibration at Γ was unstable, alone or with a strain, whose stiffness was taken from the learned potential. So only distortions with this cell's period were tried. The film is a bulk cell with no surfaces, which can stretch and shear out of its plane. Its strain is counted from the stress-free cell's lattice in the same functional, with the shear that its dopants' order gives it, and is positive in tension. The electrode gives only its lattice, which is relaxed in that functional without spin, in a cell that lets its Mo atoms pair. The misfit is between the two crystals' lattices, each averaged to its ideal phase's symmetry. Force constants are by central differences: along all 69 directions in PBEsol, and along the soft and polar ones (10 in r²SCAN+rVV10 and 12 in the LDA) in the others, with PBEsol's between the rest. Optical permittivities and Born charges are by perturbation theory, which VASP doesn't have for meta-GGAs. So each permittivity that is labelled r²SCAN+rVV10 has that functional's structure and forces, but PBEsol's optical part and Born charges on that structure. For fields of 1 MV/cm, the atoms are relaxed at fixed strain under the field's forces on their zero-field Born charges, with the symmetry that the field leaves. Gaps are on a finer mesh through Γ. A hybrid's is for the r²SCAN+rVV10 structure, as PBEsol's gap there plus the hybrid's change from it on a coarse mesh. The dielectric-dependent hybrid is PBE0 with its share of exact exchange set to 1 over PBEsol's mean optical permittivity there.", "definitions": "Permittivities are relative and at fixed strain, for one domain with classical ions at 0 K, and have no part from moving walls, hopping defects or carriers. a, b and c are the conventional axes of the ideal rutile structure, as this cell deforms them. Where it shears them, values along a, b and c are along the three perpendicular directions that lie nearest to them. A mean is a third of the trace. A numerical range is for every force constant being 0.1 eV/Å² stiffer or softer, and a permittivity is given as over a value where a direction that carries a dipole is too flat to resolve. The permittivity between two fields is the change in electric displacement over the change in field, each applied to the relaxed cell. An axis's soft mode is the lowest transverse vibration that gives at least a tenth of the ions' permittivity along it, or else the one that gives most. Where several give about a tenth, a slight change in the forces can change which that is. Even with no strain, a film's plane can split equal vibrations, and so their share. A negative frequency is an imaginary one. A polar distortion is one that allows a polarisation which the ions on their ideal sites wouldn't, and may be only a dopant's off-centring. Shifts are from the nearest ideal sites, less the anions' mean shift. Their polarisation has no part from the electrons, and includes that of the atoms that move around a dopant or vacancy, which isn't ferroelectricity. Space groups hold within 0.012 Å, and coordinations are Hoppe's effective ones. A cell's framework is the bonds of the cations on Ti's sites, up to 1.3 times each one's mean length. The cell counts as its phase while it keeps most of the ideal framework's bonds, gains few others, and keeps roughly its shape, so it may be tilted, distorted, or rebuilt around a dopant.", "known_errors": ["Against measurements, where the first method is judged by marks that were set beforehand. In these checks alone, a cell with any polar distortion counts as having a 1/ε of 0, since none of the measured crystals is ferroelectric.", "1/ε of rutile, anatase, SnO₂ and GeO₂ at room temperature, in r²SCAN+rVV10, PBEsol and the LDA: 7 values are off by a mean 27%, 31% and 21%, or with signs −23%, −31% and −19% (mark 20%). That misses.", "1/ε of rutile, titanates and BaZrO₃ under 50 K, in r²SCAN+rVV10, PBEsol and the LDA: 6 values are off by a mean 32%, 49% and 31%, or with signs −27%, −49% and −2.7% (mark 20%). That misses.", "1/ε between undoped oxides or their axes, in r²SCAN+rVV10, PBEsol and the LDA: 20 changes are off by 23%, 24% and 26% of their mean size (mark 50%); the sign is right in 20, 20 and 20 of 20 (mark 80%). That passes. Scored again afterwards, with each polar cell's own permittivity: 20 changes are off by 24%, 26% and 26% of their mean size; the sign is right in 20, 19 and 20 of 20.", "1/ε with doping or alloying, in rutile, perovskites and MgO, where Al in rutile has only a sign, in r²SCAN+rVV10, PBEsol and the LDA: 7 changes are off by 132%, 122% and 136% of their mean size (mark 50%); the sign is right in 8, 5 and 7 of 10 (mark 80%). That misses. Scored again afterwards, with each polar cell's own permittivity: 7 changes are off by 62%, 72% and 63% of their mean size; the sign is right in 8, 6 and 7 of 10.", "Anatase's soft mode under strain, with no measurement on strained rutile, in r²SCAN+rVV10, PBEsol and the LDA: 3 changes are off by 113%, 121% and 62% of their mean size (mark 50%); the sign is right in 3, 3 and 3 of 3 (mark 100%). That misses.", "SrTiO₃'s permittivity between ±1 MV/cm at room temperature, from a fit that is probably extrapolated, and which of two directions in rutile a field lowers more, in r²SCAN+rVV10, PBEsol and the LDA: 1 value is off by 39%, 54% and 17%, or with signs 39%, 54% and 17% (mark 30%); the sign is right in 1, 1 and 1 of 1 (mark 100%). That misses.", "Undoped oxides' soft modes at room temperature, in r²SCAN+rVV10, PBEsol and the LDA: 11 values are off by a mean 17%, 27% and 15%, or with signs −14%, −27% and −9% (mark 15%). That misses.", "Lattice constants from rutile to RuO₂, IrO₂ and SnO₂, in r²SCAN+rVV10, PBEsol and the LDA: 6 changes are off by 10%, 17% and 16% of their mean size (mark 20%); the sign is right in 6, 6 and 6 of 6 (mark 100%). That passes.", "Undoped oxides' lattice constants at room temperature, in r²SCAN+rVV10, PBEsol and the LDA: 12 values are off by a mean 0.2%, 0.3% and 1.2%, or with signs −0.2%, −0.3% and −1.2% (mark 0.5%). That passes.", "Undoped oxides' optical permittivity, which for the first method is PBEsol's on its structure, in r²SCAN+rVV10, PBEsol and the LDA: 7 values are off by a mean 15%, 16% and 15%, or with signs 15%, 16% and 15% (mark 10%). That misses.", "Undoped oxides' gaps, mostly optical ones, in HSE06, the dielectric-dependent hybrid, r²SCAN+rVV10, PBEsol and the LDA: 18 values are off by a mean 8%, 6%, 29%, 42% and 40%, or with signs −2.6%, 3.0%, −29%, −42% and −40% (mark 10%); 11 changes are off by 38%, 20%, 38%, 48% and 43% of their mean size (mark 50%); the sign is right in 10, 11, 10, 9 and 10 of 11 (mark 80%). That passes.", "Undoped rutile TiO₂ is much too soft here. Its permittivity in r²SCAN+rVV10 is about 270 along a and 440 along c, against a measured 90 and 167 at room temperature, and 115 and 251 at 4 K (Samara and Peercy). So it probably turns polar too readily with strain or dopants. In PBEsol even the stress-free crystal distorts, by its vibration at (½, ½, ¼), which the real one doesn't.", "A ferroelectric cell's permittivity is that of one frozen domain. So a dopant or strain that makes it more polar can lower it here, and yet raise it at room temperature, by bringing the Curie point nearer. No such permittivity has a check against measurements.", "A finer k-mesh moved a soft mode's force constant by up to 0.1 eV/Å² in rutile, anatase and SrTiO₃, which is about 3% of a permittivity of 100, and 30% of one of 1,000. Equivalent axes can differ by as much. Four cases were repeated whole on finer meshes, which moved their gaps by under 1%.", "In the first 63 repeats in Quantum ESPRESSO, with other potentials, PBEsol's 1/ε differed by a median 3%. Soft crystals differed more: KTaO₃'s permittivity was about 330 here and 2,500 there, and BaO's 109 and 75.", "A doped cell is one arrangement, and not an average over them. So the arrangement, and the cell's shape, can decide the sign of a change, and of a trend with the share.", "The learned potential slightly favours polar forms. Of the first 135 cells that were searched again from another seed, two ended lower, by 1 and 4 meV per formula unit. "], "doubts": ["Some of these results are doubtful; see the notes after them."], "static_permittivity_normal_to_the_film": {"r²SCAN+rVV10": 47.2, "PBEsol": 54.9, "LDA": 45.0}, "static_permittivity_along_a_b_c": {"r²SCAN+rVV10": [41.9, 44.3, 66.6], "PBEsol": [45.8, 51.0, 79.3], "LDA": [44.1, 46.6, 79.4]}, "mean_static_permittivity": {"r²SCAN+rVV10": 51.0, "PBEsol": 58.7, "LDA": 56.7}, "principal_static_permittivities": {"r²SCAN+rVV10": [38.7, 46.8, 67.4], "PBEsol": [41.3, 54.3, 80.4], "LDA": [44.0, 46.5, 79.6]}, "optical_permittivity_along_a_b_c": {"PBEsol on the r²SCAN+rVV10 structure": [5.71, 5.65, 7.07], "PBEsol": [5.69, 5.64, 7.05], "LDA": [5.81, 5.76, 7.17]}, "normal to the film": {"static_permittivity's_numerical_range": {"r²SCAN+rVV10": [46.1, 48.4], "PBEsol": [53.2, 56.7], "LDA": [44.1, 46.1]}, "permittivity_between_fields_of_±1_MV_per_cm": {"r²SCAN+rVV10": 47.2, "PBEsol": 55.6, "LDA": 44.8}, "polarisation_gained_in_each_field_uC_per_cm2": {"r²SCAN+rVV10": [4.28, 3.91], "PBEsol": [5.24, 4.42], "LDA": [3.96, 3.79]}, "energy_stored_in_each_field_J_per_cm3": {"r²SCAN+rVV10": [2.17, 1.92], "PBEsol": [2.7, 2.15], "LDA": [1.98, 1.87]}}, "soft_mode_along_a_b_c_per_cm": {"r²SCAN+rVV10": [93, 114, 139], "PBEsol": [175, 104, 133], "LDA": [122, 115, 134]}, "its_share_of_the_ions'_permittivity": {"r²SCAN+rVV10": [0.11, 0.14, 0.11], "PBEsol": [0.18, 0.22, 0.42], "LDA": [0.15, 0.21, 0.44]}, "the_cell's_lowest_and_highest_optical_vibration_per_cm": {"PBEsol": [82, 813]}, "gap_eV": {"r²SCAN+rVV10": 2.7, "PBEsol": 2.31, "LDA": 2.25, "HSE06": 3.89, "dielectric-dependent hybrid": 3.82}, "dielectric-dependent_hybrid's_share_of_exact_exchange": 0.163, "space_group": {"r²SCAN+rVV10": "P1, with a polar distortion", "PBEsol": "P1, with a polar distortion", "LDA": "P1, with a polar distortion"}, "a_b_c_A": {"r²SCAN+rVV10": [4.735, 4.738, 2.781], "PBEsol": [4.741, 4.746, 2.773], "LDA": [4.7, 4.704, 2.758]}, "angles_deg": {"r²SCAN+rVV10": [90.0, 90.0, 91.8], "PBEsol": [90.0, 90.0, 91.5], "LDA": [90.0, 90.0, 92.0]}, "volume_per_formula_unit_A3": {"r²SCAN+rVV10": 31.18, "PBEsol": 31.19, "LDA": 30.47}, "mean_polar_shift_of_Ti_along_a_b_c_A": {"r²SCAN+rVV10": [0.026, -0.027, -0.038], "PBEsol": [0.025, -0.029, -0.04], "LDA": [0.03, -0.024, -0.037]}, "polarisation_of_the_ions'_shifts_by_formal_charges_uC_per_cm2": {"r²SCAN+rVV10": 11.2, "PBEsol": 11.0, "LDA": 10.3}, "as_a_film": {"normal_along_a_b_c": [0.71, 0.71, 0.0], "electrode's_a_c_A": {"r²SCAN+rVV10": [4.848, 2.781], "PBEsol": [4.846, 2.773], "LDA": [4.814, 2.758]}, "strain_of_a_c_that_sets_the_plane_percent": {"r²SCAN+rVV10": [6.07, -5.52], "PBEsol": [5.74, -5.5], "LDA": [6.11, -5.37]}, "mean_stress_in_the_plane_GPa": {"r²SCAN+rVV10": -5.7, "PBEsol": -5.9, "LDA": -4.2}, "energy_over_the_stress-free_cell_meV_per_formula_unit": {"r²SCAN+rVV10": 173.9, "PBEsol": 153.9, "LDA": 169.2}}, "what_explains_them_in_r²SCAN+rVV10": {"by_element": {"Al": {"mean_bond_A": 1.856, "shortest_bond_A": 1.821, "coordination": 5.2, "largest_shift_A": 0.16, "mean_PBEsol_born_charge_along_a_b_c_e": [3.4, 3.42, 3.86]}, "Ti": {"mean_bond_A": 1.915, "shortest_bond_A": 1.8, "coordination": 5.3, "largest_shift_A": 0.27, "mean_PBEsol_born_charge_along_a_b_c_e": [5.18, 5.1, 6.79]}, "O": {"largest_shift_A": 0.11, "mean_PBEsol_born_charge_along_a_b_c_e": [-2.55, -2.5, -3.31]}, "F": {"largest_shift_A": 0.09, "mean_PBEsol_born_charge_along_a_b_c_e": [-1.35, -1.52, -1.76]}}, "framework's_bonds": {"ideal": 48, "lost": 0, "new": 0}, "valence_edge": {"over_the_mean_potential_at_the_oxygen_cores_eV": 122.49, "elements'_shares": {"O": 0.93, "Ti": 0.06}}, "conduction_edge": {"over_the_mean_potential_at_the_oxygen_cores_eV": 125.19, "elements'_shares": {"Ti": 0.92, "O": 0.08}}}, "changes": {"from": "rutile TiO₂ with 1 Al for Ti and 1 F for O in 8 formula units, in the lowest arrangement found, as a (110) film at 0% biaxial strain", "1000 over the static permittivity normal to the film": {"r²SCAN+rVV10": 9.2, "PBEsol": 6.7, "LDA": 12.4, "methods_agree_on_the_sign": "yes"}, "1000 over the mean static permittivity": {"r²SCAN+rVV10": 8.5, "PBEsol": 8.1, "LDA": 7.1, "methods_agree_on_the_sign": "yes"}, "the permittivity between fields of ±1 MV/cm normal to the film": {"r²SCAN+rVV10": -82.8, "PBEsol": -92.4, "LDA": -67.2, "methods_agree_on_the_sign": "yes"}, "the gap, in eV": {"r²SCAN+rVV10": 0.27, "PBEsol": 0.24, "LDA": 0.21, "HSE06": 0.24, "dielectric-dependent hybrid": 0.37, "methods_agree_on_the_sign": "yes"}}, "r²SCAN+rVV10_structure": {"cell_A": [[4.658, 4.663, -0.009], [4.812, -4.811, 0.0], [-4.737, 0.072, -5.557]], "fractional_positions": {"Al": "0.3691 0.8908 0.7409", "Ti": "0.1258 0.5928 0.2649; 0.8841 0.4038 0.7653; 0.2371 0.2281 0.5006; 0.6213 0.1656 0.2641; 0.0382 0.9891 0.9972; 0.7393 0.7700 0.5004; 0.4974 0.5141 0.9932", "O": "0.3769 0.1758 0.7523; 0.3722 0.5602 0.7444; 0.0567 0.7514 0.5042; 0.4454 0.7526 0.5065; 0.1211 0.3085 0.2457; 0.1214 0.9271 0.2429; 0.1966 0.4990 0.0032; 0.8777 0.0686 0.7561; 0.8750 0.6778 0.7499; 0.5524 0.2502 0.4981; 0.9407 0.2450 0.4961; 0.6252 0.4296 0.2517; 0.3133 0.9900 0.9882; 0.6246 0.8207 0.2488; 0.8054 0.4985 0.0025", "F": "0.6830 0.9906 0.9829"}}, "notes_on_the_results": {"doubts": ["In r²SCAN+rVV10, PBEsol and the LDA the cell is polar, so its permittivity may be a frozen ferroelectric's, and far from that at room temperature."]}, "run_times": ["a search with the learned potential PET-MAD, 3 runs (12 to 24 atoms): 35 to 152 s each on 16 vCPUs (AMD EPYC).", "a search with the learned potential PET-MAD (24 atoms): 161 s on 32 vCPUs (AMD EPYC).", "PBEsol relaxation in VASP, 10 runs (12 to 24 atoms): 153 to 514 s each on 16 vCPUs (AMD EPYC).", "PBEsol forces on displaced atoms in VASP, 20 runs (24 atoms): 614 to 1,257 s each on 16 vCPUs (AMD EPYC, Intel Xeon).", "r²SCAN+rVV10 relaxation in VASP, 3 runs (12 to 24 atoms): 631 to 1,019 s each on 16 vCPUs (AMD EPYC).", "PBEsol permittivity and Born charges by perturbation theory in VASP, 3 runs (24 atoms): 864 to 1,157 s each on 16 vCPUs (AMD EPYC).", "r²SCAN+rVV10 forces on displaced atoms in VASP, 10 runs (24 atoms): 470 to 2,475 s each on 16 vCPUs (AMD EPYC, Intel Xeon).", "r²SCAN+rVV10 relaxation under constant forces in VASP, 2 runs (24 atoms): 1,091 to 1,111 s each on 16 vCPUs (AMD EPYC, Intel Xeon).", "r²SCAN+rVV10 levels on a fine mesh in VASP (24 atoms): 593 s on 16 vCPUs (AMD EPYC).", "PBEsol relaxation under constant forces in VASP, 2 runs (24 atoms): 215 to 458 s each on 16 vCPUs (AMD EPYC).", "PBEsol levels on a fine mesh in VASP, 3 runs (24 atoms): 176 to 289 s each on 16 vCPUs (AMD EPYC, Intel Xeon).", "LDA relaxation in VASP, 3 runs (12 to 24 atoms): 361 to 398 s each on 16 vCPUs (AMD EPYC).", "LDA forces on displaced atoms in VASP, 6 runs (24 atoms): 154 to 684 s each on 16 vCPUs (AMD EPYC, Intel Xeon).", "LDA permittivity and Born charges by perturbation theory in VASP (24 atoms): 573 s on 16 vCPUs (Intel Xeon).", "LDA relaxation under constant forces in VASP, 2 runs (24 atoms): 187 to 215 s each on 16 vCPUs (AMD EPYC, Intel Xeon).", "LDA levels on a fine mesh in VASP (24 atoms): 154 s on 16 vCPUs (Intel Xeon).", "HSE06 single point in VASP, 2 runs (24 atoms): 399 to 617 s each on 32 vCPUs (Intel Xeon).", "dielectric-dependent hybrid single point in VASP (24 atoms): 557 s on 32 vCPUs (Intel Xeon)."]}